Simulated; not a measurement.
{"property": "formation energy and charge levels of a defect in a 2D semiconductor or insulator", "host": "monolayer HfS₂ (1T)", "formula": "HfS2", "defect": "Os on a site of Hf", "symbol": "Os_Hf", "series": ["Atoms on a site of Hf, in monolayer HfS₂, with what is put in changing", "Monolayers with Os on the site of a cation, with the host changing"], "method": "Plane-wave PAW DFT in our DFT code, on a free-standing monolayer that repeats only in its plane, with no symmetry and no vibrations. r²SCAN+rVV10 made 57 rough relaxations in a cell of 36 sites at one k-point, from different sites, remade bonds, random moves and net spins, and from the lowest neutral shapes among 120 relaxations in a learned potential. The search had no starts from the learned potential PET-MAD. In 3,051 other cases its starts gave a neutral form over 0.1 eV (4% of a typical gap) below the other first starts' in 1.0%, and such a form of another defect in 2.4%. That test covered only neutral states. r²SCAN+rVV10 relaxed the lowest few at each charge in the main cell of 108 sites at Γ, and HSE06, which has no dispersion here, relaxed the lowest few of those, and each charge's shape at the next. r²SCAN+rVV10 also tried HSE06's lowest. rev-vdW-DF2 relaxed only r²SCAN+rVV10's lowest, or failing that HSE06's. Each of these three functionals has its own lattice, which is held. Forces were brought under 0.025 eV/Å. The charges from −2 to +2 were tried. The screened hybrid is a single point on HSE06's structure. It is r²SCAN with a share of exact exchange that follows the sheet's calculated screening, from 10% at short range to 100% at long range. Spin–orbit coupling is only in the values that name it, which are single points with any moment along the normal. Each listed charge's lowest state in the main cell was tested by our DFT code's search for lower electronic states. A charged cell is corrected to a lone defect by our own form of the dielectric-slab correction (after Komsa and others, Phys. Rev. X 4, 031044), with r²SCAN+rVV10's static polarisabilities and the far atoms' potentials.", "lab_check_and_known_error": "This kind missed its lab check for levels, sites and ionisation energies, and passed it for the type of doping. The levels were measured by tunnelling in Mo and W dichalcogenides on substrates, while these sheets are free, and are themselves uncertain by 0.1 to 0.35 eV. With spin–orbit shifts added, HSE06's one-electron levels missed 21 measured depths by 0.30 eV on average (14% of the gap, against a mark of 10%), mostly by being shallower, and ordered 87% of clearly different pairs rightly. Its charge transition levels missed 12 by 0.29 eV (15%), the screened hybrid's by 0.27 (14%), and both ordered only 55% rightly. HSE06 had the measured type of doping in 24 of 26 cases, and the site, shape or spin in 10 of 14, some of them measured on thicker crystals, and two hosts' ionisation energies missed by 3% on average. Before doubtful measurements were set aside those were 25 of 29, 10 of 15 and, for three hosts, 6%. No formation energy was checked against a measurement. In r²SCAN+rVV10, and mostly in Mo and W dichalcogenides, a cell about twice as large moved formation energies and levels by 0.02 eV on average (under 1% of the mean energy or gap), though a shallow carrier's can move by 0.2. In that functional VASP repeated 49 formation energies to 0.02 eV on average (0.7% of their mean size), and 99 levels to under 0.01 eV (0.3% of the gap). In 59 cases from across this kind, a search with three times the starts found an HSE06 state that was over 0.1 eV lower (4% of a typical gap) at 10 of 195 charges, by up to 0.85 eV, though at none in a Mo or W dichalcogenide.", "definitions": "A defect counts as named while its guests stay near their sites and no other atom leaves its own by most of a bond. Other defects of the same atoms, such as swaps, weren't searched in full. Charge transition levels are thermodynamic, between the lowest shapes and spins found at each charge, and include the weakly screened energy of charging a sheet in vacuum. Of the band gaps, only the screened hybrid's and G₀W₀'s have that energy too, so a level just beyond another method's edge (a negative depth) can be inside a free sheet's gap. The screened hybrid's depths can be a few tenths of an eV too large, as its gap is mostly wider than G₀W₀'s and lacks spin–orbit coupling. A substrate or a dielectric would narrow the gap, and make donors and acceptors shallower. A carrier spreads over the cell if its mean weight on the outer half of the atoms is over 60% of that on all. A charge that is only such a carrier isn't counted, and a method that doesn't hold a charge has no value for its levels. A defect that is positive at mid-gap acts as a donor, and one that is negative as an acceptor, while a neutral one may still be a deep trap. There two charges are given where a level lies within 0.1 eV, and a neutral defect's spread carrier counts as given up. The screening length is 2π times the in-plane polarisability. One-electron levels are Kohn–Sham eigenvalues above that method's valence band, aligned by the far atoms with no charge correction. They're among the ten bands on either side of the last filled one, less those that spread over the cell. Without spin or spin–orbit coupling each holds two electrons. HSE06's solid reservoirs have r²SCAN+rVV10's cells, which are scaled to its own minimum unless they hold layers, chains or molecules. In a limit that is rich in one of the host's elements, the monolayer sets the other's, and no further compound is considered. A method in which the monolayer is unstable against its elements has no such limits. Heights count from the bent sheet, and nearest atoms are in Å from the defect's middle, with z along the normal. Moments are Hirshfeld's. A small v is a vacancy.", "notes": ["HSE06 suits metals poorly, so its formation energies that rest on metallic Os are less sure, though the levels don't rest on that. In HSE06, r²SCAN+rVV10 and rev-vdW-DF2 that metal has a cohesion of about 7.5, 8.6 and 8.7 eV an atom.", "At the charge +2, HSE06 didn't hold a further hole at the defect."], "host_values": {"lattice_constants_Å": {"HSE06": [3.649], "r²SCAN+rVV10": [3.633], "rev-vdW-DF2": [3.629]}, "bonds_in_HSE06_Å": {"Hf–S": [2.55]}, "band_gap_eV": {"HSE06": 2.18, "screened hybrid": 3.05, "r²SCAN+rVV10": 1.63, "rev-vdW-DF2": 1.22, "r²SCAN+rVV10 with spin–orbit coupling": 1.56, "G₀W₀ from r²SCAN, on HSE06's structure": 3.04}, "valence_band_from_the_vacuum_eV": {"HSE06": -7.06, "screened hybrid": -7.5, "r²SCAN+rVV10": -6.71, "rev-vdW-DF2": -6.52, "r²SCAN+rVV10 with spin–orbit coupling": -6.64}, "static_screening_length_in_r²SCAN+rVV10_Å": 101.8, "carriers_trapped_by_the_perfect_sheet": {"about": "In the same cells and methods, the sheet with no defect was searched for a pair of holes or of electrons that traps itself, from joined atoms and broken bonds, and in HSE06 for a single carrier, from a few distortions. A positive depth means that they are lower trapped than in the band, and a negative one that the state is metastable. No barrier to trapping was calculated, and none of this was checked against a measurement.", "states": [{"carriers": "two holes", "structure_in_HSE06": "Of the host's atoms, these have drawn together: S–S from 3.65 to 2.09 Å. Of the host's atoms, these have drawn apart: Hf–S from 2.55 to 3.66 Å (×2). The sheet bends by 0.2 Å across the cell.", "transition": "(+2/0)", "above_the_valence_band_eV": {"HSE06": -0.27, "screened hybrid": 0.06, "r²SCAN+rVV10": -0.7}}]}, "formation_energy_eV_per_formula_unit": {"HSE06": -5.32, "r²SCAN+rVV10": -5.21, "rev-vdW-DF2": -4.72}}, "formation_energy_when_neutral_eV": {"from hcp Os and hcp Hf": {"HSE06": 5.59, "r²SCAN+rVV10": 5.82, "rev-vdW-DF2": 5.46}, "on the two limits": "They are lower bounds, since a guest's own compounds with the host's elements may form first, which can raise them by several eV.", "Hf-rich, with Os from hcp Os": {"HSE06": 5.59, "r²SCAN+rVV10": 5.82, "rev-vdW-DF2": 5.46}, "S-rich, with Os from hcp Os": {"HSE06": 0.28, "r²SCAN+rVV10": 0.61, "rev-vdW-DF2": 0.74}}, "charge_with_the_Fermi_level_at_mid_gap": {"HSE06": "0", "screened hybrid": "0", "r²SCAN+rVV10": "0", "rev-vdW-DF2": "0 or -1"}, "charges_stable_within_the_gap": {"HSE06": [1, 0, -1, -2], "screened hybrid": [1, 0, -1, -2]}, "charge_transition_levels": [{"transition": "(+1/0)", "from_the_vacuum_eV": {"HSE06": -6.58, "screened hybrid": -6.55, "r²SCAN+rVV10": -6.43, "rev-vdW-DF2": -6.47, "r²SCAN+rVV10 with spin–orbit coupling": -6.45}, "above_the_valence_band_eV": {"HSE06": 0.48, "screened hybrid": 0.94, "r²SCAN+rVV10": 0.28, "rev-vdW-DF2": 0.05, "r²SCAN+rVV10 with spin–orbit coupling": 0.19}, "below_the_conduction_band_eV": {"HSE06": 1.7, "screened hybrid": 2.11, "r²SCAN+rVV10": 1.35, "rev-vdW-DF2": 1.17, "r²SCAN+rVV10 with spin–orbit coupling": 1.37}}, {"transition": "(0/-1)", "from_the_vacuum_eV": {"HSE06": -5.82, "screened hybrid": -5.83, "r²SCAN+rVV10": -5.79, "rev-vdW-DF2": -5.92, "r²SCAN+rVV10 with spin–orbit coupling": -5.78}, "above_the_valence_band_eV": {"HSE06": 1.24, "screened hybrid": 1.66, "r²SCAN+rVV10": 0.92, "rev-vdW-DF2": 0.6, "r²SCAN+rVV10 with spin–orbit coupling": 0.86}, "below_the_conduction_band_eV": {"HSE06": 0.94, "screened hybrid": 1.39, "r²SCAN+rVV10": 0.71, "rev-vdW-DF2": 0.62, "r²SCAN+rVV10 with spin–orbit coupling": 0.7}}, {"transition": "(-1/-2)", "from_the_vacuum_eV": {"HSE06": -5.11, "screened hybrid": -5.14, "r²SCAN+rVV10": -5.19, "rev-vdW-DF2": -5.42, "r²SCAN+rVV10 with spin–orbit coupling": -5.16}, "above_the_valence_band_eV": {"HSE06": 1.95, "screened hybrid": 2.36, "r²SCAN+rVV10": 1.52, "rev-vdW-DF2": 1.1, "r²SCAN+rVV10 with spin–orbit coupling": 1.48}, "below_the_conduction_band_eV": {"HSE06": 0.23, "screened hybrid": 0.7, "r²SCAN+rVV10": 0.11, "rev-vdW-DF2": 0.12, "r²SCAN+rVV10 with spin–orbit coupling": 0.08}}], "agreement_of_the_methods": "HSE06, r²SCAN+rVV10 and rev-vdW-DF2 agree on the sign of the formation energy from the elements, and span 0.36 eV, or 6% of the largest. HSE06, screened hybrid, r²SCAN+rVV10 and rev-vdW-DF2 agree on its charge at mid-gap, though a level lies close to there. From the vacuum, the 4 functionals' (+1/0) levels span 0.15 eV, or 7% of HSE06's gap. From the vacuum, the 4 functionals' (0/-1) levels span 0.13 eV, or 6% of HSE06's gap. From the vacuum, the 4 functionals' (-1/-2) levels span 0.31 eV, or 14% of HSE06's gap.", "states": [{"charge": 1, "method": "HSE06", "net_spin_μB": 3, "structure": "One Os lies on a site of Hf, with 6 S at 2.40 (×4) and 2.41 (×2) Å and 6 Hf at 3.65 Å.", "largest_moments_μB": ["Os 1.95", "S 0.13", "S 0.13", "S 0.12", "S 0.12", "S 0.11", "S 0.11"], "Bader_charges_e": ["Os +1.21"], "one_electron_levels_in_the_gap_eV": {"HSE06": ["1.15 (×2): down, empty, 51% on Os, 39% on S, 10% on Hf", "1.18: down, empty, 52% on Os, 37% on S, 11% on Hf"], "r²SCAN+rVV10 with spin–orbit coupling": ["0.38: empty", "0.52: empty", "0.64: empty"]}, "charge_correction_eV": 0.47, "nearest_atoms": ["Os 0.00 0.00 -0.01", "S 0.00 -1.95 -1.39", "S 1.69 0.99 -1.38", "S -1.70 0.99 -1.38", "S 1.69 -0.97 1.39", "S 0.00 1.96 1.39", "S -1.70 -0.97 1.39", "Hf 1.83 -3.16 0.01", "Hf -1.83 3.17 0.01", "Hf 3.65 0.00 0.01", "Hf -3.65 0.01 0.01", "Hf 1.82 3.17 0.01", "Hf -1.83 -3.16 0.01"]}, {"charge": 0, "method": "HSE06", "net_spin_μB": 2, "structure": "One Os lies on a site of Hf, with 6 S at 2.40 (×2) and 2.45 (×4) Å and 6 Hf at 3.55 (×2) and 3.62 (×4) Å.", "largest_moments_μB": ["Os 1.43", "S 0.12", "S 0.12"], "Bader_charges_e": ["Os +1.05"], "one_electron_levels_in_the_gap_eV": {"HSE06": ["0.21: down, filled, 46% on S, 45% on Os, 9% on Hf", "1.57: down, empty, 50% on Os, 36% on S, 14% on Hf", "1.60: down, empty, 48% on Os, 35% on S, 16% on Hf"], "r²SCAN+rVV10 with spin–orbit coupling": ["0.30: filled", "0.74: empty", "0.86: empty"]}, "nearest_atoms": ["Os 0.00 0.00 0.00", "S 1.71 -0.98 1.36", "S -1.71 0.99 -1.36", "S 0.00 1.98 1.44", "S 1.72 0.99 -1.44", "S -1.72 -0.99 1.43", "S 0.00 -1.98 -1.44", "Hf -1.78 -3.07 0.00", "Hf 1.77 3.08 0.00", "Hf -1.81 3.13 0.06", "Hf 3.62 0.01 -0.06", "Hf -3.62 0.00 0.05", "Hf 1.80 -3.14 -0.06"]}, {"charge": -1, "method": "HSE06", "net_spin_μB": 1, "structure": "One Os lies on a site of Hf, with 6 S at 2.45 (×4) and 2.49 (×2) Å and 6 Hf at 3.50 (×4) and 3.59 (×2) Å.", "largest_moments_μB": ["Os 0.79"], "Bader_charges_e": ["Os +0.84"], "one_electron_levels_in_the_gap_eV": {"HSE06": ["0.23: up, filled, 46% on S, 45% on Os, 10% on Hf", "0.26: up, filled, 47% on S, 43% on Os, 10% on Hf", "0.50 (×2): down, filled, 48% on Os, 41% on S, 11% on Hf", "1.88: down, empty, 39% on Os, 36% on S, 25% on Hf"], "r²SCAN+rVV10 with spin–orbit coupling": ["0.19: filled", "0.28: filled", "0.43: filled", "0.60: filled", "1.04: empty"]}, "charge_correction_eV": 0.47, "nearest_atoms": ["Os 0.00 0.00 0.00", "S 0.02 -2.00 -1.42", "S -1.72 1.01 -1.42", "S -0.03 1.99 1.42", "S 1.71 -1.02 1.42", "S -1.73 -1.00 1.49", "S 1.72 0.99 -1.49", "Hf 3.49 -0.01 -0.04", "Hf 1.74 3.03 -0.04", "Hf -1.75 -3.03 0.04", "Hf -3.50 0.00 0.04", "Hf -1.80 3.11 0.00", "Hf 1.79 -3.12 0.00"]}, {"charge": -2, "method": "HSE06", "net_spin_μB": 0, "structure": "One Os lies 0.21 Å sideways from a site of Hf, with 6 S at 2.45 (×2), 2.48 (×2) and 2.52 (×2) Å and 6 Hf at 3.20, 3.30, 3.36, 3.55, 3.61 and 3.70 Å.", "Bader_charges_e": ["Os +0.61"], "one_electron_levels_in_the_gap_eV": {"HSE06": ["0.61: filled, 48% on Os, 39% on S, 13% on Hf", "0.65: filled, 48% on Os, 39% on S, 13% on Hf", "0.69: filled, 52% on Os, 36% on S, 12% on Hf"], "r²SCAN+rVV10 with spin–orbit coupling": ["0.42 (×2): filled", "0.45 (×2): filled", "0.79 (×2): filled"]}, "charge_correction_eV": 1.9, "nearest_atoms": ["Os 0.00 0.00 0.00", "S 0.06 2.10 1.40", "S 1.75 1.13 -1.41", "S 0.07 -1.87 -1.56", "S -1.69 -0.85 1.56", "S -1.64 1.15 -1.47", "S 1.78 -0.83 1.49", "Hf -1.62 -2.76 0.00", "Hf 1.77 -2.78 -0.02", "Hf -3.35 0.18 0.03", "Hf 3.55 0.18 0.02", "Hf -1.67 3.20 -0.01", "Hf 1.83 3.21 0.00"]}], "run_times": ["r²SCAN+rVV10 single point in our DFT code (36 atoms): 14 s on 4 vCPUs (AMD EPYC).", "r²SCAN+rVV10 rough relaxations of the search, up to eight in turn, in our DFT code, 15 runs (36 atoms): 51 to 982 s each on 4 vCPUs (AMD EPYC 9755).", "relaxations with a learned potential, and not DFT (36 atoms): 7 s on one shared H100.", "r²SCAN+rVV10 single point in our DFT code, 6 runs (108 atoms): 45 to 278 s each on 16 vCPUs (AMD EPYC, AMD EPYC 9755, Intel Xeon 6975P-C).", "r²SCAN+rVV10 relaxation in our DFT code, 8 runs (108 atoms): 264 to 866 s each on 16 vCPUs (AMD EPYC 9755, Intel Xeon 6975P-C).", "HSE06 single point in our DFT code (108 atoms): 17 s on one H200.", "HSE06 relaxation in our DFT code, 7 runs (108 atoms): 14 to 59 s each on one H100.", "HSE06 search for a lower electronic state in our DFT code, 4 runs (108 atoms): 33 to 94 s each on one H100.", "r²SCAN+rVV10 search for a lower electronic state in our DFT code, 4 runs (108 atoms): 379 to 944 s each on 16 vCPUs (AMD EPYC 9755, Intel Xeon 6975P-C).", "screened hybrid single point in our DFT code (108 atoms): 819 s on 16 vCPUs (AMD EPYC).", "screened hybrid single point with a search for a lower electronic state in our DFT code, 4 runs (108 atoms): 78 to 258 s each on one H100.", "rev-vdW-DF2 single point in our DFT code (108 atoms): 30 s on 16 vCPUs (AMD EPYC).", "rev-vdW-DF2 relaxation with a search for a lower electronic state in our DFT code, 4 runs (108 atoms): 140 to 452 s each on 16 vCPUs (AMD EPYC 9755, Intel Xeon 6975P-C, Intel Xeon Platinum 8488C).", "r²SCAN+rVV10 spin–orbit single point in our DFT code (108 atoms): 107 s on 32 vCPUs (AMD EPYC).", "r²SCAN+rVV10 spin–orbit single point with a search for a lower electronic state in our DFT code, 4 runs (108 atoms): 26 to 72 s each on one H100."]}